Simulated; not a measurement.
{"formula": "Ti4CrRu3", "space_group": "P4/mmm", "property": "relaxed structure and formation energy", "method": {"name": "r²SCAN", "program": "dft", "known_error": "On magnetic metals in our tests, it missed measured formation enthalpies by 0.08 eV per atom and volumes by 2% on average. Its competing phases and elements may have used any of our builds. Put on one zero, their energies agreed within 0.13 meV per atom in nine of ten, but about one magnetic run in fifty ended in another state."}, "notes": ["A learned potential took the relaxation's first steps, and DFT finished it. No distortion of lower symmetry was looked for, except any that an order of spins or orbitals brings, so the crystal may be unstable against one.", "The hull is built from a list of measured and predicted phases of these elements, in the same method. Most of those were relaxed by a learned potential and then loosely by DFT, which in a few left the potential's cell as it was.", "In our tests the cohesive energies of 22 transition metals missed by 0.4 eV per atom on average, and a compound carries its elements' errors in proportion.", "The states at the Fermi level are averaged over about 0.1 eV.", "A label such as Ti1 counts that element's sites, in the structure's order.", "Our list of phases has no other structure of this formula, so none was compared.", "r²SCAN puts the magnetic metals Cr, Fe and Co too low in energy beside many of their compounds, so one that has been made can seem unstable, most of all where that element is among its competing phases. In our tests, the formation energies of CoSb, Co₂P, Zr₂Co, HfCo₂, FeGe, FeSi and Cr₃Si lay about 0.1 to 0.2 eV per atom above measured ones, but those of Pt's alloys with Cr or Fe (CrPt₃, FePt, FePt₃ and Fe₃Pt) lay about as far below.", "r²SCAN can give a metal moments that are too large, or that the real one lacks, and can choose the wrong order."], "caution": "Some of these results are doubtful; see the notes after them.", "values": {"formation_energy_eV_per_atom": -0.616, "energy_above_hull_meV_per_atom": 23, "cohesive_energy_eV_per_atom": 5.76, "band_gap_eV": 0.0, "states_at_fermi_level_per_eV_per_atom": 0.51, "unenhanced_sommerfeld_coefficient_mJ_per_K2_per_mol_of_atoms": 1.2, "density_g_per_cm3": 7.87, "volume_Å3_per_atom": 14.43, "magnetic_order": "antiferromagnetic", "kind_of_order_is_decided_in_this_method": false, "net_moment_μB_per_formula_unit": 0.0, "dimensions_of_bonding": 3, "is_polar": false, "nearest_neighbours_Å": {"Ti–Ru": 2.65, "Ti–Cr": 2.67}, "neighbours": {"Ti1": "4 Ru at 2.66 Å, 4 Cr at 2.67 Å and 6 Ti (5 at 3.06 and 1 at 3.11 Å)", "Ti2": "8 Ru (4 at 2.65 and 4 at 2.66 Å) and 6 Ti (5 at 3.06 and 1 at 3.08 Å)", "Cr": "8 Ti at 2.67 Å, 4 Cr at 3.06 Å and 2 Ru at 3.10 Å", "Ru1": "8 Ti at 2.66 Å and 6 Ru at 3.06 Å", "Ru2": "8 Ti (4 at 2.65 and 4 at 2.66 Å), 5 Ru at 3.06 Å and 1 Cr at 3.10 Å"}, "lowest_mixture_of_other_formulas": [{"formula": "Ti3Ru2", "space_group": "I4/mmm", "share_of_atoms": 0.625, "formation_energy_eV_per_atom": -0.688, "structure_is_from": "our own calculations"}, {"formula": "TiRu", "space_group": "Pm-3m", "share_of_atoms": 0.25, "formation_energy_eV_per_atom": -0.839, "structure_is_from": "the Materials Project"}, {"formula": "Cr", "share_of_atoms": 0.125}], "energy_above_that_mixture_meV_per_atom": 23}, "structure": {"cell": {"a": 3.06, "c": 12.324}, "sites": [["Ti", "2g", 0, 0, 0.1263], ["Ti", "2g", 0, 0, 0.3749], ["Cr", "1c", 0.5, 0.5, 0], ["Ru", "1d", 0.5, 0.5, 0.5], ["Ru", "2h", 0.5, 0.5, 0.2514]], "relaxed_in": "r²SCAN", "before_relaxation": {"source": "a calculated one from the Alexandria database", "space_group": "P4/mmm", "cell": {"a": 3.069, "c": 12.34}, "sites": [["Ti", "2g", 0, 0, 0.1233], ["Ti", "2g", 0, 0, 0.374], ["Cr", "1c", 0.5, 0.5, 0], ["Ru", "1d", 0.5, 0.5, 0.5], ["Ru", "2h", 0.5, 0.5, 0.2502]]}}, "notes_on_the_results": {"notes": ["The formation energy is relative to ω-Ti (lower in r²SCAN than its usual form), antiferromagnetic bcc Cr and hcp Ru.", "The magnetic order is undecided, since the lowest states are too close to rank with confidence."]}, "run_times": {"relaxation_and_ground_state": ["The learned potential PET-OMat, first guess at the structure, which DFT may not use (8 atoms): 8 s on 4 vCPUs (AMD EPYC).", "r²SCAN single point, 11 runs: from 10 s (8 atoms, 72 k-points, spin-polarised) to 37 s (8 atoms, 768 k-points, spin-polarised) on 4 vCPUs (AMD EPYC), summing to 4.1 min.", "r²SCAN single point, 9 runs (spin-polarised): from 14 s (16 atoms, 216 k-points, light settings) to 45 s (32 atoms, 128 k-points, light settings) on 16 vCPUs (AMD EPYC), summing to 4.1 min.", "r²SCAN relaxation, 2 runs (spin-polarised, 6 steps): 10 s (8 atoms, 324 k-points) and 59 s (32 atoms, 108 k-points) on 16 vCPUs (AMD EPYC).", "r²SCAN single point, 3 runs (8 atoms, spin-polarised, light settings): from 32 s (324 k-points) to 49 s (432 k-points) on 4 vCPUs (AMD EPYC), summing to 2.1 min.", "r²SCAN single point with band energies (16 atoms, 392 k-points, bands at 120 k-points, spin-polarised): 43 s on 16 vCPUs (AMD EPYC).", "Together these used 2.0 vCPU-hours."]}}